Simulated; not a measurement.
{"formula": "Hf3Fe", "space_group": "Immm", "property": "relaxed structure and formation energy", "method": {"name": "r²SCAN", "program": "dft", "known_error": "On magnetic metals in our tests, it missed measured formation enthalpies by 0.08 eV per atom and volumes by 2% on average. Its competing phases and elements may have used any of our builds. Put on one zero, their energies agreed within 0.13 meV per atom in nine of ten, but about one magnetic run in fifty ended in another state."}, "notes": ["A learned potential took the relaxation's first steps, and DFT finished it. No distortion of lower symmetry was looked for, except any that an order of spins or orbitals brings, so the crystal may be unstable against one.", "The values with spin–orbit coupling rest on a further run, with no atom moved and the spins started along c. All the others leave it out.", "The hull is built from a list of measured and predicted phases of these elements, in the same method. Most of those were relaxed by a learned potential and then loosely by DFT, which in a few left the potential's cell as it was.", "In our tests the cohesive energies of 22 transition metals missed by 0.4 eV per atom on average, and a compound carries its elements' errors in proportion.", "The states at the Fermi level are averaged over about 0.1 eV.", "A label such as Hf1 counts that element's sites, in the structure's order.", "r²SCAN puts the magnetic metals Cr, Fe and Co too low in energy beside many of their compounds, so one that has been made can seem unstable, most of all where that element is among its competing phases. In our tests, the formation energies of CoSb, Co₂P, Zr₂Co, HfCo₂, FeGe, FeSi and Cr₃Si lay about 0.1 to 0.2 eV per atom above measured ones, but those of Pt's alloys with Cr or Fe (CrPt₃, FePt, FePt₃ and Fe₃Pt) lay about as far below.", "r²SCAN can give a metal moments that are too large, or that the real one lacks, and can choose the wrong order."], "values": {"formation_energy_eV_per_atom": 0.0, "energy_above_hull_meV_per_atom": 96, "cohesive_energy_eV_per_atom": 5.94, "band_gap_eV": 0.0, "states_at_fermi_level_per_eV_per_atom": 0.66, "unenhanced_sommerfeld_coefficient_mJ_per_K2_per_mol_of_atoms": 1.55, "density_g_per_cm3": 12.9, "volume_Å3_per_atom": 19.02, "magnetic_order": "antiferromagnetic", "kind_of_order_is_decided_in_this_method": true, "net_moment_μB_per_formula_unit": 0.0, "formation_energy_with_spin_orbit_eV_per_atom": -0.008, "band_gap_with_spin_orbit_eV": 0.0, "states_at_fermi_level_with_spin_orbit_per_eV_per_atom": 0.65, "dimensions_of_bonding": 3, "is_polar": false, "nearest_neighbours_Å": {"Hf–Fe": 2.62}, "neighbours": {"Hf1": "4 Fe at 2.90 Å and 10 Hf (4 at 3.15, 4 at 3.25 and 2 at 3.28 Å)", "Hf2": "2 Fe at 2.62 Å (77° apart) and 10 Hf at 3.00 to 3.28 Å", "Fe": "8 Hf (4 at 2.62 and 4 at 2.90 Å)"}, "shortest_distances_of_other_pairs_Å": {"Fe–Fe": 3.28}, "lowest_mixture_of_other_formulas": [{"formula": "Hf", "share_of_atoms": 0.625}, {"formula": "HfFe2", "space_group": "Fd-3m", "share_of_atoms": 0.375, "formation_energy_eV_per_atom": -0.256, "structure_is_from": "the Materials Project"}], "energy_above_that_mixture_meV_per_atom": 96}, "structure": {"cell": {"a": 3.28, "b": 4.787, "c": 9.691}, "sites": [["Hf", "2a", 0, 0, 0], ["Hf", "4j", 0.5, 0, 0.2891], ["Fe", "2c", 0.5, 0.5, 0]], "relaxed_in": "r²SCAN", "before_relaxation": {"source": "a calculated one from the Alexandria database", "space_group": "Immm", "cell": {"a": 3.264, "b": 4.81, "c": 9.668}, "sites": [["Hf", "2a", 0, 0, 0], ["Hf", "4j", 0.5, 0, 0.289], ["Fe", "2c", 0.5, 0.5, 0]]}}, "notes_on_the_results": {"notes": ["The formation energy is relative to hcp Hf and ferromagnetic bcc Fe.", "Another structure of this formula, one built by analogy with a form of Zr₃Fe, in space group Cmcm, lies 17 meV per atom below the crystal. That structure has a formation energy of −0.018 eV per atom and 19.4 Å³ per atom, and is listed with 8 atoms in its primitive cell. On its own mesh of k-points, that structure's gap is zero in r²SCAN."]}, "run_times": {"relaxation_and_ground_state": ["The learned potential PET-OMat, first guess at the structure, which DFT may not use (4 atoms): 8 s on 4 vCPUs (Intel Xeon).", "r²SCAN single point, 15 runs: from 10 s (4 atoms, 432 k-points, light settings) to 58 s (8 atoms, 240 k-points, spin-polarised, light settings) on 4 vCPUs (Intel Xeon), summing to 6.3 min.", "r²SCAN single point, 11 runs (spin-polarised): from 9 s (16 atoms, 120 k-points, light settings) to 1.9 min (16 atoms, 140 k-points, light settings) on 16 vCPUs, summing to 6.3 min.", "r²SCAN relaxation, 6 runs (spin-polarised): from 15 s (4 atoms, 480 k-points, 6 steps) to 6.8 min (16 atoms, 720 k-points, 5 steps) on 16 vCPUs, summing to 9.5 min.", "r²SCAN single point with band energies (16 atoms, 720 k-points, bands at 174 k-points, spin-polarised): 3.4 min on 16 vCPUs (Intel Xeon).", "r²SCAN single point with density of states (16 atoms, 70 k-points, 560-point k-mesh for the density of states, spin-polarised): 19 s on 16 vCPUs (AMD EPYC).", "r²SCAN+SOC single point with density of states (16 atoms, 70 k-points, 560-point k-mesh for the density of states): 7.0 min on 16 vCPUs (Intel Xeon).", "Together these used 7.5 vCPU-hours."]}}